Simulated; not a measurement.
{"formula": "Mo2CrGe", "space_group": "P4_2/mmc", "property": "Bader charges", "method": {"name": "r²SCAN, with Bader's analysis of the density", "program": "our DFT code", "known_error": "In our tests on over 100 crystals, our DFT code's and VASP's mean charges of an element differed by 0.01 e in the median, and by about 0.3 e at most, in perchlorates, where our DFT code's match a calculation with all the electrons."}, "notes": ["A Bader charge is not an oxidation state: in a salt it's usually smaller, and in an alloy it also counts how the atoms share the space.", "Our own script averages the atoms' charges, and gives any maximum of the density on a bond between two like atoms of a non-metal or metalloid to those atoms.", "Electrons between the atoms, as in an electride, count as an atom's unless the density has a maximum there.", "The remaining notes are on the crystal's structure and ground state.", "r²SCAN puts the magnetic metals Cr, Fe and Co too low in energy beside many of their compounds, so one that has been made can seem unstable, most of all where that element is among its competing phases.", "r²SCAN can give a metal moments that are too large, or that the real one lacks, and can choose the wrong order."], "values": {"mean_charges_e": {"Mo": 0.14, "Cr": 0.45, "Ge": -0.73}, "mean_basin_volumes_Å3": {"Mo": 15.2, "Cr": 11.7, "Ge": 15.9}}, "structure": {"cell": {"a": 4.922, "c": 4.792}, "sites": [["Mo", "4j", 0.253, 0, 0], ["Cr", "2f", 0.5, 0.5, 0.25], ["Ge", "2c", 0, 0.5, 0]], "relaxed_in": "r²SCAN", "starting_structure": "a calculated one from the Open Quantum Materials Database"}, "ground_state": {"method": "r²SCAN", "program": "our DFT code", "energy_above_hull_meV_per_atom": 48, "magnetic_order": "antiferromagnetic"}, "run_times": {"this_property": ["Our DFT code, r²SCAN single point with Bader charges (8 atoms, 768 k-points, spin-polarised): 1.7 min on 4 vCPUs (AMD EPYC)."]}}